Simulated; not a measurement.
{"material": "amorphous La₀.₉Hf₀.₁O₀.₉₄N₀.₄ on Ge", "family": "amorphous insulators on silicon, germanium and other cubic channels", "design": {"channel": "Ge", "host": "La", "guest": "Hf", "share": 0.1, "nitrogen": 0.3}, "what": "one cell of amorphous La₀.₉Hf₀.₁O₀.₉₄N₀.₄", "formula": "Hf4La36N16O38", "method": "Quenched from the melt with the learned potential PET-MAD, which also gave the vibrations, and relaxed with its cell in r²SCAN (our DFT code). The gap with vibrations is from one snapshot, so its difference from the gap at rest is noisy. A gap is at Γ. It passes over one filled level for every 20 anions, and up to as many empty ones that are spread over fewer than ten atoms. The optical permittivity is from r²SCAN in VASP.", "check_against_measurements": {"summary": "This method failed its check, against internal photoemission from one group on 12 channels and photoemission from seven groups on silicon. Between channels, a change in the insulator's conduction edge over the channel's valence edge was 0.68 eV off (root mean square), where 0.5 was allowed and predicting no change gives 0.70. A change of insulator was 0.69 eV off for electrons, against 0.64, and 0.87 for holes, against 0.92. Without silica, both were about twice as far off as predicting no change. Against internal photoemission, the conduction edges of insulators other than silica lay 0.5 eV too low on silicon, on average, and 0.5 eV too high on germanium. Barriers for holes were 0.7 eV too high on average, and Al₂O₃'s and HfO₂'s on silicon 0.9 to 2.3 eV too high. Nine of the alloy channels weren't compared, SiGe among them. The channel's gap, which the barrier for electrons subtracts, is unchecked, as are the density, the permittivity and the bonds.", "properties": {}}, "caveats": ["By our own rule, a cell is partly crystallised if its cations' strongest Bragg peak is over half a perfect crystal's. Glassy ones have 0.15 to 0.4 of it, and some lie between.", "The hybrid's gaps of these glasses can miss those of real films by about 2 eV either way. Silica's is 9.9 eV against a measured 8.9 (Afanas'ev and Stesmans, 2000)."], "quench_ps": 14.7, "partly_crystallised": false, "density_g_cm3": 6.22, "optical_permittivity_zz": 4.929, "gap_ev": {"r2scan": 2.146, "hse06": 2.869, "dielectric_dependent_pbe0": 3.275, "dielectric_dependent_pbe0_with_vibrations": 2.961}, "cations": {"Hf": {"anions_around": 4.75, "median_bond_angstrom": 2.042}, "La": {"anions_around": 5.861, "median_bond_angstrom": 2.482}}, "largest_force_left_ev_angstrom": 0.048, "structure_from_learned_potential": {"lattice_angstrom": [[12.05, 0.0, 0.0], [0.0, 12.05, 0.0], [0.0, 0.0, 12.05]], "sites_fractional": [["O", 0.3862, 0.7893, 0.7234], ["Hf", 0.7872, 0.7143, 0.7125], ["La", 0.2108, 0.6594, 0.7198], ["La", 0.4005, 0.7545, 0.9292], ["La", 0.5993, 0.7735, 0.2575], ["La", 0.5628, 0.353, 0.4038], ["N", 0.0992, 0.6124, 0.5375], ["O", 0.6429, 0.3121, 0.2131], ["La", 0.7125, 0.1239, 0.2263], ["O", 0.3748, 0.159, 0.1065], ["La", 0.271, 0.945, 0.7272], ["La", 0.1982, 0.4997, 0.9902], ["La", 0.5771, 0.5488, 0.9118], ["N", 0.6643, 0.9718, 0.5396], ["N", 0.1298, 0.4044, 0.2994], ["La", 0.7337, 0.3895, 0.7272], ["O", 0.9687, 0.0881, 0.6632], ["La", 0.5753, 0.8859, 0.6993], ["La", 0.963, 0.3125, 0.3307], ["O", 0.0957, 0.5424, 0.8174], ["O", 0.274, 0.6123, 0.341], ["N", 0.9183, 0.1396, 0.2136], ["N", 0.0314, 0.6303, 0.0783], ["La", 0.3176, 0.7394, 0.4701], ["La", 0.254, 0.2726, 0.2333], ["N", 0.6951, 0.1961, 0.7193], ["La", 0.961, 0.9253, 0.768], ["La", 0.7277, 0.4874, 0.1609], ["La", 0.9229, 0.5569, 0.9229], ["N", 0.7904, 0.9391, 0.0968], ["O", 0.6566, 0.4601, 0.5374], ["La", 0.1401, 0.7964, 0.0225], ["O", 0.1377, 0.8202, 0.8207], ["La", 0.5056, 0.2989, 0.056], ["La", 0.7704, 0.5875, 0.4429], ["O", 0.1458, 0.2925, 0.9567], ["La", 0.0056, 0.4606, 0.6337], ["N", 0.0391, 0.9227, 0.1357], ["N", 0.2889, 0.6644, 0.064], ["La", 0.5158, 0.015, 0.4351], ["O", 0.882, 0.5004, 0.3052], ["O", 0.3177, 0.9387, 0.9451], ["O", 0.7477, 0.6761, 0.1033], ["O", 0.8298, 0.5629, 0.6643], ["La", 0.7106, 0.8115, 0.9618], ["La", 0.3462, 0.4005, 0.7453], ["O", 0.1875, 0.1195, 0.7605], ["O", 0.9185, 0.3833, 0.799], ["N", 0.3506, 0.5786, 0.5839], ["O", 0.4318, 0.0212, 0.6303], ["O", 0.5713, 0.9574, 0.888], ["La", 0.8012, 0.1364, 0.5556], ["O", 0.6201, 0.1415, 0.044], ["La", 0.8901, 0.7783, 0.1904], ["La", 0.0374, 0.0043, 0.3209], ["O", 0.424, 0.3116, 0.5627], ["O", 0.5686, 0.9839, 0.2473], ["O", 0.0336, 0.7829, 0.351], ["O", 0.4076, 0.2413, 0.8621], ["N", 0.9262, 0.0754, 0.9125], ["O", 0.6816, 0.7341, 0.5741], ["O", 0.8856, 0.9928, 0.4368], ["O", 0.4707, 0.8211, 0.4025], ["Hf", 0.9273, 0.0324, 0.0781], ["La", 0.5024, 0.1943, 0.6909], ["O", 0.3877, 0.3794, 0.3221], ["La", 0.2638, 0.1459, 0.9427], ["Hf", 0.0421, 0.7656, 0.5146], ["La", 0.5377, 0.5928, 0.6303], ["N", 0.7674, 0.7712, 0.349], ["La", 0.7245, 0.0857, 0.8817], ["O", 0.6168, 0.5647, 0.3133], ["O", 0.5444, 0.4889, 0.091], ["O", 0.6418, 0.1765, 0.4157], ["La", 0.4894, 0.9948, 0.0655], ["O", 0.1425, 0.1584, 0.3744], ["O", 0.1768, 0.3573, 0.6304], ["La", 0.2664, 0.4461, 0.4682], ["O", 0.7445, 0.466, 0.9472], ["O", 0.7665, 0.9094, 0.7782], ["N", 0.9018, 0.7998, 0.6027], ["La", 0.3976, 0.5534, 0.1988], ["N", 0.5412, 0.4364, 0.7613], ["Hf", 0.7846, 0.866, 0.4871], ["N", 0.6301, 0.7004, 0.7976], ["N", 0.9505, 0.2931, 0.526], ["La", 0.0804, 0.5878, 0.274], ["O", 0.5321, 0.7946, 0.0669], ["O", 0.876, 0.7293, 0.8577], ["La", 0.1123, 0.1825, 0.5681], ["O", 0.328, 0.4012, 0.0987], ["O", 0.173, 0.8558, 0.5691], ["La", 0.0133, 0.2239, 0.8286], ["O", 0.3385, 0.5628, 0.85]]}, "structure_after_r2scan": {"lattice_angstrom": [[12.243, -0.351, 0.167], [-0.351, 11.931, -0.021], [0.167, -0.021, 11.978]], "sites_fractional": [["O", 0.3855, 0.8037, 0.7294], ["Hf", 0.7855, 0.7176, 0.7174], ["La", 0.2216, 0.6607, 0.7229], ["La", 0.4122, 0.756, 0.9193], ["La", 0.6217, 0.7905, 0.256], ["La", 0.5665, 0.3668, 0.3929], ["N", 0.106, 0.6184, 0.544], ["O", 0.6451, 0.314, 0.2071], ["La", 0.7087, 0.1322, 0.218], ["O", 0.3696, 0.1539, 0.099], ["La", 0.2844, 0.9628, 0.7264], ["La", 0.1747, 0.4852, 0.0194], ["La", 0.5624, 0.5429, 0.9234], ["N", 0.6758, 0.9709, 0.5248], ["N", 0.128, 0.4101, 0.2203], ["La", 0.7282, 0.3928, 0.7551], ["O", 0.9489, 0.1054, 0.6684], ["La", 0.5788, 0.8769, 0.6889], ["La", 0.971, 0.3151, 0.3071], ["O", 0.1095, 0.5345, 0.8278], ["O", 0.2705, 0.6114, 0.3328], ["N", 0.9126, 0.1461, 0.2083], ["N", 0.0257, 0.6323, 0.0821], ["La", 0.3164, 0.7536, 0.4522], ["La", 0.2633, 0.2796, 0.2263], ["N", 0.6948, 0.1978, 0.7153], ["La", 0.9719, 0.9326, 0.7718], ["La", 0.7368, 0.493, 0.1608], ["La", 0.9264, 0.5682, 0.9141], ["N", 0.7909, 0.9268, 0.1135], ["O", 0.6477, 0.447, 0.5588], ["La", 0.1471, 0.7954, 0.0136], ["O", 0.1409, 0.8122, 0.8181], ["La", 0.511, 0.2989, 0.0442], ["La", 0.7733, 0.5858, 0.4553], ["O", 0.1681, 0.2911, 0.9262], ["La", 0.0026, 0.4606, 0.6337], ["N", 0.0477, 0.9409, 0.1172], ["N", 0.2869, 0.6547, 0.0472], ["La", 0.5246, 0.0166, 0.4359], ["O", 0.8895, 0.5059, 0.3096], ["O", 0.3147, 0.9272, 0.9595], ["O", 0.7479, 0.6825, 0.1119], ["O", 0.8355, 0.5643, 0.6796], ["La", 0.7096, 0.8099, 0.9662], ["La", 0.3021, 0.368, 0.788], ["O", 0.1351, 0.0657, 0.7917], ["O", 0.9136, 0.3832, 0.8028], ["N", 0.3585, 0.6065, 0.5586], ["O", 0.4443, 0.028, 0.6205], ["O", 0.5634, 0.9364, 0.8907], ["La", 0.7945, 0.1476, 0.5498], ["O", 0.6162, 0.1377, 0.0353], ["La", 0.8995, 0.774, 0.1898], ["La", 0.0408, 0.0082, 0.3109], ["O", 0.4078, 0.3688, 0.6023], ["O", 0.5712, 0.9884, 0.2398], ["O", 0.0577, 0.7947, 0.3539], ["O", 0.3545, 0.1713, 0.8188], ["N", 0.9069, 0.0786, 0.9145], ["O", 0.6921, 0.7363, 0.578], ["O", 0.9092, 0.0021, 0.4479], ["O", 0.4796, 0.8224, 0.3894], ["Hf", 0.9202, 0.0335, 0.0772], ["La", 0.5033, 0.217, 0.6907], ["O", 0.3856, 0.3854, 0.3316], ["La", 0.2325, 0.1126, 0.961], ["Hf", 0.0537, 0.7731, 0.5198], ["La", 0.5087, 0.5594, 0.6486], ["N", 0.7882, 0.7714, 0.3554], ["La", 0.7182, 0.0794, 0.8674], ["O", 0.6391, 0.5457, 0.3304], ["O", 0.553, 0.4958, 0.1075], ["O", 0.6378, 0.1875, 0.4147], ["La", 0.4823, 0.9912, 0.0661], ["O", 0.1365, 0.1766, 0.3581], ["O", 0.1618, 0.3448, 0.6473], ["La", 0.2738, 0.456, 0.4829], ["O", 0.7455, 0.4808, 0.9502], ["O", 0.7614, 0.9038, 0.7695], ["N", 0.9127, 0.8027, 0.6071], ["La", 0.3943, 0.5671, 0.1854], ["N", 0.5333, 0.3704, 0.8348], ["Hf", 0.801, 0.8689, 0.4921], ["N", 0.6277, 0.6899, 0.8004], ["N", 0.9598, 0.3013, 0.5084], ["La", 0.0811, 0.5915, 0.2759], ["O", 0.5289, 0.7787, 0.0767], ["O", 0.8743, 0.7415, 0.8624], ["La", 0.0888, 0.1815, 0.5548], ["O", 0.3406, 0.4025, 0.0808], ["O", 0.1812, 0.8704, 0.571], ["La", 0.0064, 0.2244, 0.8283], ["O", 0.3743, 0.5594, 0.8099]]}, "run_times": ["r²SCAN and HSE06 on the channel's crystal in our DFT code (8 atoms): 44 s on 16 vCPUs (Intel Xeon).", "melt, quench and vibrations of the glass with PET-MAD, 6 runs (94 atoms): 1,644 to 1,760 s each on 4 vCPUs (AMD EPYC).", "r²SCAN relaxation of the glass in our DFT code, 6 runs (94 atoms): 402 to 1,306 s each on 16 vCPUs (AMD EPYC, Intel Xeon).", "levels of the glass in our DFT code, once with HSE06 and twice with dielectric-dependent PBE0, 6 runs (94 atoms): 404 to 981 s each on 16 vCPUs (AMD EPYC, Intel Xeon).", "melt and quench of the insulator on the channel with PET-MAD, 10 runs (217 atoms): 721 to 1,176 s each on 16 vCPUs (AMD EPYC, Intel Xeon).", "r²SCAN relaxation of the stack in our DFT code, 10 runs (217 atoms): 550 to 1,629 s each on 16 vCPUs (AMD EPYC, Intel Xeon)."]}